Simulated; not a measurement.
{"film": "amorphous In–Ga–Zn oxide (In:Ga:Zn = 3:2:1)", "defect": "an oxygen vacancy", "method": "Plane-wave PAW DFT in VASP 6.6.1, with the potentials In_d, Ga_d_GW, Zn, O and H, at 450 eV, in a periodic amorphous cell of about 72 metal atoms, made self-consistent at the one k-point (¼, ¼, ¼). Each run begins with a rough one in PBEsol, which in a charged cell gives a BRMIX warning, as it starts from neutral atoms. Every run is a single point at a structure that r²SCAN relaxed in our DFT code, in a cell that a learned potential had quenched. A defect's structure is a minimum from a search about one site. It needn't be the lowest there, nor its charge the stable one. The cell has one defect for about 100 O, and a uniform background cancels any charge. Its O are matched to the perfect film's by the least movement, which also names any vacant site, and a distance from the defect is from the nearest of that site and its H. r²SCAN and LAK are meta-GGAs, and HSE06 is a screened hybrid. A hyperfine coupling, as ESR or ENDOR sees it, is between the cell's one unpaired electron and a nucleus, with the atoms at rest, scalar relativity and no spin–orbit coupling. It has an isotropic (Fermi contact) part and a dipolar one, and its principal values include both. The core's polarisation is included for O, and left out for the metals. The nuclear g-factors are 5.586 for ¹H, −0.758 for ¹⁷O, 1.231 for ¹¹⁵In, 1.344 for ⁶⁹Ga and 0.350 for ⁶⁷Zn, from PySCF's table. An atom's spin is that within its own sphere, so the atoms' spins add up to less than one, and H's small sphere holds only about 37% of a neutral H atom's. The spread is the share of the atoms over which the spin lies, by the participation ratio of their spins' sizes. The pattern's standard deviation is that in field of all the ESR lines together, resolved splittings included, from the couplings of all the cell's In, Ga and H, taken as those isotopes, over all directions, at a g of 2 and in a much greater field. It isn't one line's width, and where one nucleus gives most of it, ESR may see separate lines. In, Ga and Zn count as bonded to O within 2.65, 2.35 and 2.5 Å, and to H within 2.45, 2.2 and 2.25, and H to O within 1.3.", "film's_making": "The film is modelled by 8 cubic, periodic and stoichiometric cells of 174 atoms, with no surface and no hydrogen of their own. A learned potential cooled each from a melt, at 10 K/ps from 1,900 to 700 K, at no pressure. r²SCAN relaxed the cells to zero pressure, though a cube keeps a shear stress of about 1 GPa, and aged them: it put a vacancy (neutral, and +2) or a proton at each O, or a hydride beside each metal atom, relaxed, undid that and relaxed again, and kept any form that was over 0.04 eV lower with no O–O or metal–metal bond. A wider search can still find lower ones. A sputtered or ALD film isn't made so, and its structure may differ.", "known_errors": "Such a form is almost never the stable one, and many sites have none. Of about 2,100, 99% lay over the mean of the two neighbouring charges in HSE06, and a neutral H atom by 1.7 to 3.2 eV. In eight small radicals in r²SCAN, each element's largest principal values were on average within 3% of those of PySCF with all electrons. In another, whose spin lies in a p orbital of O, r²SCAN's isotropic part there was 50% too large, and HSE06's 4%. At a Zn with spin in its d shell, the core's term that is left out can exceed the isotropic coupling. In six defects' cells in r²SCAN, four k-points moved the largest isotropic coupling by at most 3%, though in three the gap closed, so a larger cell, which wasn't tried, might not hold the electron so. LAK's and HSE06's values are at r²SCAN's structure, and would differ at their own. No second code has repeated a film.", "lab_check": "Against the largest principal values at ten nuclei, of interstitial Zn in ZnSe, H in CaF₂, muonium in MgO and the radicals ZnH, GaO and InO, HSE06's median miss was 5%, with eight within 30%, which passes our bars of 15% and three quarters. r²SCAN's was 5%, and LAK's 6%. But the only Ga and In among them, in GaO and InO, were 46 and 68% too small in HSE06, 30 and 44% in r²SCAN, and 10 and 12% in LAK. We found no measured coupling of a vacancy, or in a film.", "series": "Hyperfine couplings: oxygen vacancies in amorphous In–Ga–Zn oxide (In:Ga:Zn = 3:2:1)", "cell": {"name": "cell 1, site 94", "atoms_with_no_defect": "In36 Ga24 Zn12 O102", "side_Å": 13.07, "film's_density_g/cm³": 6.15}, "charge": "+1", "metals_about_the_vacant_site_in_the_perfect_film": "In2Ga", "atoms_within_4_Å_of_the_defect_or_described_below,_by_their_numbers_in_this_cell,_xyz_in_Å": "the vacant site: 0.00 0.00 0.00; In 5: -0.48 -1.77 0.18; In 18: 1.79 1.11 -0.01; O 139: -1.10 0.46 -1.96; Ga 44: -1.32 1.80 -0.71; O 143: 0.22 2.57 -0.10; O 84: -2.48 0.92 0.43; O 121: 2.05 0.30 -1.95; O 116: 0.49 -2.40 -1.59; O 90: 1.50 1.50 2.09; O 87: -0.85 -0.79 2.78; In 22: 0.54 -0.73 -2.89; O 108: -2.36 -1.96 -0.97; O 149: 3.28 -0.42 0.44; Ga 59: -2.75 -0.42 -1.91; O 140: 1.68 -3.07 0.91; O 95: -0.96 -3.22 1.51; In 23: -2.84 -0.09 2.37; Ga 53: 2.82 -1.78 1.59; Zn 71: 0.57 3.28 1.81; In 16: 0.75 0.01 3.79; In 20: 2.24 -3.59 -1.12", "about_this_form": ["In r²SCAN this form's highest filled level lies over the conduction edge or within 0.6 eV of it, so in a larger cell the band may take its electrons."], "electrons": "one more than O²⁻, OH⁻, H⁻ and H₂ need", "spin's_spread": {"r²SCAN": 0.039, "LAK": 0.034, "HSE06": 0.03}, "atom_with_the_most_spin_in_its_sphere": {"r²SCAN": "In 5", "LAK": "In 5", "HSE06": "In 5"}, "nuclei,_which_are_any_H_and_the_atoms_with_the_most_spin_or_contact_density": [{"nucleus": "¹¹⁵In of atom 5", "neighbours": "O at 2.03, 2.11, 2.21 and 2.62 Å; nearest metal Ga at 3.37 Å", "from_the_defect_Å": 1.85, "in_the_perfect_film": "O at 2.00, 2.02, 2.09, 2.18 and 2.51 Å; nearest metal In at 3.34 Å", "moved_from_there_Å": 0.19, "spin_in_s,_p_and_d": {"r²SCAN": "0.141 0.087 0.000", "LAK": "0.154 0.096 -0.003", "HSE06": "0.165 0.087 0.003"}, "isotropic_coupling_MHz": {"r²SCAN": 4391, "LAK": 4605, "HSE06": 4702}, "principal_values_MHz": {"r²SCAN": [4304, 4308, 4560], "LAK": [4509, 4514, 4791], "HSE06": [4608, 4613, 4885]}}, {"nucleus": "¹⁷O of atom 116", "neighbours_(and_how_many_O_each_metal_has)": "In at 2.11 Å (5 O), In at 2.11 Å (4 O), In at 2.16 Å (6 O)", "from_the_defect_Å": 2.92, "in_the_perfect_film": "In at 2.09 Å (5 O), In at 2.13 Å (5 O), In at 2.17 Å (6 O)", "moved_from_there_Å": 0.12, "spin_in_s,_p_and_d": {"r²SCAN": "0.005 0.064 0.000", "LAK": "0.005 0.067 0.000", "HSE06": "0.006 0.066 0.000"}, "isotropic_coupling_MHz": {"r²SCAN": -48.2, "LAK": -49.8, "HSE06": -50.4}, "principal_values_MHz": {"r²SCAN": [-35.7, -35.8, -73.1], "LAK": [-37.6, -37.7, -74.0], "HSE06": [-37.3, -37.4, -76.6]}}, {"nucleus": "¹⁷O of atom 87", "neighbours_(and_how_many_O_each_metal_has)": "In at 2.05 Å (5 O), In at 2.15 Å (5 O), In at 2.16 Å (6 O)", "from_the_defect_Å": 3.01, "in_the_perfect_film": "In at 2.03 Å (5 O), In at 2.12 Å (6 O), In at 2.12 Å (5 O)", "moved_from_there_Å": 0.15, "spin_in_s,_p_and_d": {"r²SCAN": "0.006 0.029 0.000", "LAK": "0.006 0.034 0.000", "HSE06": "0.006 0.027 0.000"}, "isotropic_coupling_MHz": {"r²SCAN": -50.0, "LAK": -52.9, "HSE06": -51.3}, "principal_values_MHz": {"r²SCAN": [-44.3, -44.4, -61.3], "LAK": [-46.5, -46.7, -65.4], "HSE06": [-45.6, -45.7, -62.5]}}, {"nucleus": "¹¹⁵In of atom 18", "neighbours": "O at 2.11, 2.14, 2.15, 2.16 and 2.18 Å; nearest metal Zn at 3.08 Å", "from_the_defect_Å": 2.1, "in_the_perfect_film": "O at 2.09, 2.17, 2.18, 2.20, 2.20 and 2.21 Å; nearest metal Ga at 2.99 Å", "moved_from_there_Å": 0.01, "spin_in_s,_p_and_d": {"r²SCAN": "0.008 0.009 0.006", "LAK": "0.006 0.008 0.007", "HSE06": "0.009 0.009 0.006"}, "isotropic_coupling_MHz": {"r²SCAN": 247, "LAK": 181, "HSE06": 245}, "principal_values_MHz": {"r²SCAN": [231, 234, 275], "LAK": [164, 167, 212], "HSE06": [228, 231, 276]}}, {"nucleus": "¹¹⁵In of atom 20", "neighbours": "O at 2.16, 2.17, 2.18, 2.20, 2.22 and 2.31 Å; nearest metal Zn at 3.20 Å", "from_the_defect_Å": 4.37, "in_the_perfect_film": "O at 2.17, 2.18, 2.20, 2.20, 2.22 and 2.29 Å; nearest metal Zn at 3.19 Å", "moved_from_there_Å": 0.03, "spin_in_s,_p_and_d": {"r²SCAN": "0.003 0.000 0.000", "LAK": "0.002 -0.001 0.000", "HSE06": "0.003 0.000 0.000"}, "isotropic_coupling_MHz": {"r²SCAN": 92.7, "LAK": 64.7, "HSE06": 81.9}, "principal_values_MHz": {"r²SCAN": [92.2, 92.5, 93.5], "LAK": [64.1, 64.5, 65.5], "HSE06": [81.2, 81.6, 82.8]}}, {"nucleus": "¹¹⁵In of atom 16", "neighbours": "O at 2.05, 2.10, 2.11, 2.18 and 2.38 Å; nearest metal In at 3.10 Å", "from_the_defect_Å": 3.86, "in_the_perfect_film": "O at 2.03, 2.10, 2.11, 2.21 and 2.34 Å; nearest metal In at 3.07 Å", "moved_from_there_Å": 0.06, "spin_in_s,_p_and_d": {"r²SCAN": "0.002 0.000 0.000", "LAK": "0.002 0.000 0.000", "HSE06": "0.002 0.000 0.000"}, "isotropic_coupling_MHz": {"r²SCAN": 70.3, "LAK": 48.0, "HSE06": 63.0}, "principal_values_MHz": {"r²SCAN": [69.4, 69.6, 71.8], "LAK": [47.1, 47.3, 49.7], "HSE06": [62.2, 62.2, 64.6]}}], "ESR_pattern's_standard_deviation_mT": {"whole": {"r²SCAN": 451.8, "LAK": 473.2, "HSE06": 483.5}, "without_the_nucleus_that_adds_most": {"r²SCAN": 30.9, "LAK": 22.4, "HSE06": 29.1}}, "run_times": ["r²SCAN single point with spin, and hyperfine couplings, in VASP (173 atoms): 2,273 s on 16 vCPUs (AMD EPYC).", "LAK single point with spin, and hyperfine couplings, in VASP (173 atoms): 2,870 s on 16 vCPUs (AMD EPYC).", "HSE06 single point with spin, and hyperfine couplings, in VASP (173 atoms): 3,908 s on 32 vCPUs (Intel Xeon)."]}